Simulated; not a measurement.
{"material": "amorphous W₅₂Zr₄₈", "nominal_atomic_percent": {"W": 52.0, "Zr": 48.0}, "how_its_cells_were_made": "The learned potential PET-MAD-S 1.6 cooled 6 melts of about 100 atoms (starting temperature 2500 to 2900 K) at 20 to 23 K/ps, with its pressure corrected to DFT's, to 45% of their starting temperature, and then to 300 K in a few ps. VASP, in r²SCAN at one k-point, without spin, then relaxed each glass's atoms and volume at 0 K. So fast a quench leaves more disorder than a real glass has, and the composition may really crystallise or unmix.", "cell": "Number 6 of 6. One cell's values scatter about the glass's.", "atoms_in_the_cell": {"W": 52, "Zr": 48}, "structure": {"method": "A learned potential's quench, relaxed in r²SCAN by VASP.", "cubic_cell_side_angstrom": 12.496, "positions_angstrom": {"W": [[4.51, 3.83, 7.46], [8.92, 2.02, 1.69], [7.52, 2.62, 12.03], [3.16, 4.62, 5.19], [3.95, 9.95, 9.72], [2.97, 6.15, 7.58], [1.61, 12.15, 8.86], [3.73, 1.76, 9.37], [0.45, 9.63, 5.84], [5.37, 5.63, 9.13], [8.72, 9.09, 4.55], [7.83, 4.34, 7.64], [9.38, 0.67, 11.4], [8.96, 12.21, 8.27], [12.06, 6.3, 3.24], [2.39, 1.29, 4.35], [10.54, 4.08, 2.51], [6.8, 0.28, 1.08], [4.73, 7.97, 7.95], [5.6, 7.93, 0.94], [1.49, 2.83, 12.08], [4.17, 12.04, 8.17], [0.86, 2.19, 9.62], [4.32, 10.17, 6.26], [4.65, 0.74, 2.67], [8.55, 2.33, 9.43], [5.36, 7.67, 10.73], [1.04, 6.36, 5.51], [0.52, 4.7, 1.18], [9.5, 6.53, 3.43], [10.94, 0.01, 1.22], [6.2, 2.94, 2.01], [1.19, 8.58, 3.6], [2.18, 6.0, 3.05], [3.44, 8.36, 2.27], [2.01, 11.73, 6.22], [6.02, 3.18, 9.85], [5.76, 5.86, 6.24], [2.26, 9.43, 7.88], [2.87, 7.29, 10.05], [11.06, 0.91, 9.17], [2.94, 10.89, 3.71], [10.09, 6.23, 7.81], [6.57, 8.62, 6.14], [12.25, 2.19, 1.74], [4.99, 2.84, 4.59], [11.1, 7.82, 5.42], [8.44, 6.61, 5.89], [8.67, 11.16, 0.34], [3.36, 8.96, 12.21], [4.16, 11.04, 1.29], [2.91, 1.79, 6.84]], "Zr": [[3.06, 3.32, 2.22], [5.78, 5.01, 12.17], [11.07, 9.16, 2.81], [4.79, 0.11, 5.38], [1.03, 9.49, 10.54], [0.41, 5.36, 10.76], [3.03, 12.03, 11.3], [0.12, 11.87, 3.72], [6.34, 1.66, 7.39], [7.54, 7.21, 8.6], [6.6, 10.18, 8.63], [11.91, 10.6, 8.35], [1.15, 10.39, 1.23], [6.73, 7.22, 3.65], [10.62, 7.4, 10.2], [12.44, 1.25, 6.7], [9.44, 9.15, 7.4], [0.63, 3.53, 4.18], [10.75, 4.72, 5.59], [4.55, 1.94, 12.34], [10.97, 9.65, 12.38], [10.76, 3.11, 11.9], [1.21, 4.08, 7.43], [7.84, 4.07, 4.33], [6.44, 0.34, 10.32], [8.29, 8.75, 1.71], [6.12, 10.28, 11.89], [12.47, 0.14, 11.48], [3.17, 5.87, 0.34], [10.52, 11.32, 5.66], [5.97, 10.31, 3.38], [0.22, 7.36, 8.05], [10.89, 3.73, 8.74], [8.48, 5.03, 10.52], [10.6, 6.4, 0.63], [3.69, 7.78, 5.07], [9.29, 1.91, 6.65], [4.98, 5.46, 3.06], [7.25, 1.12, 4.03], [8.04, 5.13, 1.32], [10.49, 1.7, 4.03], [3.16, 4.26, 10.19], [7.51, 11.38, 6.0], [2.02, 0.57, 1.53], [8.04, 7.88, 11.61], [9.01, 11.58, 3.02], [0.82, 7.58, 0.68], [9.32, 10.45, 10.21]]}}, "density": {"method": "The volume that VASP's r²SCAN gave after the learned potential's quench.", "known_error": "Against 31 measured amorphous metals it was 3% high on average, and its root-mean-square error in a change was 9%.", "g_per_cm3": 11.9}, "resistivity": {"method": "Calculated by the Kubo–Greenwood formula, in r²SCAN without spin, by our plane-wave PAW DFT code, at 500 eV on a shifted 3×3×3 mesh. The formula's delta function is broadened to a half-width of 0.1 eV at 1/e of its height. The conductivity is averaged over the axes. The structure is VASP's relaxed one, with no thermal motion, so the temperature enters only by the Fermi function. Spin–orbit coupling, localisation beyond the cell, and a real sample's impurities, voids and surfaces are left out.", "known_error": "It narrowly missed our bar on 93 measured amorphous metals with under 40% of Mn, Fe and Co. It was about 10% low on average, and the root-mean-square error of the logarithm was 26% (32% among films), against 53% for one constant. By a split made afterwards, the 71 that are based on transition metals give 21% against 28%, with 83% of clearly different pairs in the right order, where our bar is 85%. All ten that measure over 300 µΩ cm came out at 0.4 to 0.7 of that. Only one of the 93 held nitrogen, and none was a boride or phosphide of an early transition metal.", "at_300_k_microohm_cm": 146.0, "at_other_broadenings_microohm_cm": {"0.05 eV": 156.0, "0.2 eV": 138.0, "0.4 eV": 136.0}, "notes_on_the_results": {"cautions": ["Among the checked alloys that were calculated at 100 to 200 µΩ cm, one constant did as well as this method (22%), so a small difference from another such alloy may not be real."]}}, "density_of_states": {"method": "Our sums over the same levels, in r²SCAN without spin, by our plane-wave PAW DFT code, each broadened by exp(−x²/s²) with s = 0.15 eV, and counting both spins.", "known_error": "It wasn't checked against measurements. A measured Sommerfeld coefficient is larger than the bare one, by the electrons' coupling to vibrations and spins.", "at_the_fermi_level_per_ev_and_atom": 0.88}, "run_times": ["r²SCAN ground state and Kubo–Greenwood sums in our DFT code (100 atoms): 441 s on 16 vCPUs (AMD EPYC)."]}